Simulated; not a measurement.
{"formula": "Ca6MoO8", "space_group": "I4/mmm", "property": "a calculation that gave no result", "of": {"calculation": "magnetocrystalline anisotropy", "settings": {"functional": "r2SCAN", "self-consistent": false}}, "method": {"name": "magnetocrystalline anisotropy, for the crystal as relaxed in r²SCAN+U (U = 2.7 eV on Mo)", "program": "dft"}, "notes": ["The remaining notes are on the crystal's structure and ground state.", "The gap in r²SCAN+U may be too narrow, but a U on Mo or W can also open a gap in a crystal that is really a metal.", "r²SCAN+U can choose the wrong magnetic order, or give one to a crystal that really has none.", "With a U, an order of the d orbitals can distort a crystal far more than it really does."], "structure": {"cell": {"a": 6.682, "c": 9.524}, "sites": [["Ca", "4c", 0, 0.5, 0], ["Ca", "8f", 0.25, 0.25, 0.25], ["Mo", "2a", 0, 0, 0], ["O", "4d", 0, 0.5, 0.25], ["O", "4e", 0, 0, 0.225], ["O", "8h", 0.2166, 0.2166, 0]], "relaxed_in": "r²SCAN+U (U = 2.7 eV on Mo)", "starting_structure": "a calculated one from the Alexandria database"}, "ground_state": {"method": "r²SCAN+U", "program": "dft", "energy_above_hull_meV_per_atom": 9, "magnetic_order": "antiferromagnetic"}, "notes_on_the_results": {"notes": ["The anisotropy is not settled, since the spins' response to spin–orbit coupling could not be solved in second variation. Self-consistent runs, which don't need that response, weren't made.", "The remaining notes are on the crystal's structure and ground state.", "The crystal's structure is within 0.1 Å of space group Fm-3m.", "The crystal's relaxation began in space group Fm-3m with 15 atoms in the primitive cell, and didn't keep that symmetry."]}, "run_times": {"this_calculation": ["r²SCAN single point with force-theorem magnetic anisotropy, stopped by an error (30 atoms, 32 k-points, spin-polarised): 34 s on 16 vCPUs (AMD EPYC).", "r²SCAN single point (30 atoms, 32 k-points, spin-polarised): 46 s on 4 vCPUs (AMD EPYC).", "pymatgen, Ewald sums of magnetic dipoles: 1 s on 4 vCPUs (AMD EPYC).", "Together these used 12 vCPU-minutes."]}}